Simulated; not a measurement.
{"material": "ZrO2 with La on 3.12% of the cation sites and Cl on 1.56% of the anion sites, stress-free", "series": ["ZrO2 with 1 La on cation sites and 1 X on anion sites, in a cell of 32 formula units, stress-free: the element X changes", "Fluorite oxides with 1 La on cation sites and 1 Cl on anion sites, in a cell of 32 formula units, stress-free: the host changes", "ZrO2 with 1 X on cation sites and 1 Cl on anion sites, in a cell of 32 formula units, stress-free: the element X changes", "ZrO2 with n La on cation sites and n Cl on anion sites, in a cell of 32 formula units, stress-free: the number n changes"], "method": "Plane-wave PAW DFT in our DFT code, with static nuclei, in a neutral periodic cell of 32 formula units, Zr31LaO63Cl. Structures were searched with the learned potential PET-MAD, which also proposed the steps, and relaxed on r²SCAN+rVV10's forces at the k-point (¼, ¼, ¼). Values in r²SCAN, PBEsol and LDA are each relaxed again in that functional, on its own lattice, and HSE06's are single points on the r²SCAN+rVV10 structures. Energies, gaps and charges are taken on four k-points that include Γ, after a search for lower electronic states, which also tries spin in the main method, and in the others if the gap is narrow. A gap is between the last filled and the first empty level there, a defect's included. The smooth cutoff is centred at 570 eV, or 510 eV in HSE06. The cell's edges are free and its angles held, but for the monoclinic phase's own. The polar phase's long axis is a, its polar and spacer layers alternate along b, and its polar axis is c. Space groups are those of the pure oxides. Each phase was tested for a plateau by relaxing its atoms further, towards 0.001 eV/Å, and then its cell if they moved, and any fall of over 0.5 meV per formula unit was kept. The cations are in one fixed quasi-random arrangement. Coordinations are Hoppe's effective ones, with their weighted bond lengths. PET-MAD tried each compensating vacancy or guest anion on each site in turn, separately in each stress-free phase. The search for the tetragonal phase leans against forms in which Hf and Zr lose their eighth bond, and of two searches for a sevenfold phase, one that keeps it whole is preferred to one that half collapses. Two cells' levels are lined up by the mean electrostatic potential at their O atoms. There is no vibrational, surface or interface energy.", "known_errors": ["The checks against measurements give mean differences, for r²SCAN+rVV10 unless another method is named. Our marks were set beforehand. A value's is in brackets, and changes between compositions or stresses have to be within 50% of their size, with 80% going the right way.", "The polar phase's lattice constants, against measured ones of HfO2 with Ce, Y or Zr and of ZrO2: 0.6% off on 16 values (mark 1%). This met our marks.", "The HSE06 gap, against a film of Hf0.5Zr0.5O2: 6% too high on 1 value (mark 10%). This met our marks.", "The tetragonal phase's energy over the monoclinic's at 0 K, against the heats of that change in hot HfO2 and ZrO2: 28% too high on 2 values (mark 30%); the change is 98% off. This missed our marks.", "Whether the dopants with which one lab found a high remanent polarisation (Y, La, Sr, Ba, Nd, Sm and Er) favour polar over monoclinic HfO2, at 6.25%, more than those with a low one (Al, Ga, In, Mg, Co and Ni): 42 of 42 pairs go the right way. This met our marks. The order within either group wasn't tested.", "Which way HfO2's phases move with more Y, Sr, Ba, Mg or Ce, against experiment: 5 of 6 go the right way. This met our marks. The wrong one is Mg's.", "Other dopants weren't checked, nor the effects of vacancies or strain.", "VASP's r²SCAN+rVV10 differs by 6% on 23 energies (of 36 meV per formula unit on average).", "In undoped crystals, on 33 energies (of 47 meV per formula unit on average), the differences from the RPA are 6% for r²SCAN+rVV10, 33% for r²SCAN, 13% for PBEsol, 35% for LDA and 50% for HSE06.", "A doped cell's stress-free phases are searched twice, the second time harder. So a lower form may remain.", "Another quasi-random arrangement of the dopants changed 84 energies between phases by 24% on average, and 28 meV per formula unit at most."], "energy_over_the_polar_phase_meV_per_formula_unit": {"monoclinic (P2₁/c)": {"r²SCAN+rVV10": -32.1, "r²SCAN": -45.5, "PBEsol": -47.9, "LDA": -36.3, "HSE06": -56.0, "methods_agree_on_the_sign": "yes"}, "antipolar orthorhombic (Pbca)": {"r²SCAN+rVV10": -16.1, "r²SCAN": -11.7, "PBEsol": -13.5, "LDA": -16.4, "HSE06": -8.7, "methods_agree_on_the_sign": "yes"}, "tetragonal (P4₂/nmc)": {"r²SCAN+rVV10": 40.2, "r²SCAN": 37.5, "PBEsol": 36.7, "LDA": 28.8, "HSE06": 37.3, "methods_agree_on_the_sign": "yes"}}, "lowest_of_these": {"r²SCAN+rVV10": "monoclinic", "r²SCAN": "monoclinic", "PBEsol": "monoclinic", "LDA": "monoclinic", "HSE06": "monoclinic"}, "changes": {"from": "ZrO2, stress-free", "the monoclinic (P2₁/c) phase's energy over the polar phase's, in meV per formula unit": {"r²SCAN+rVV10": 2.1, "r²SCAN": 4.9, "PBEsol": 4.8, "LDA": 3.2, "HSE06": 6.7, "methods_agree_on_the_sign": "yes"}, "the antipolar orthorhombic (Pbca) phase's energy over the polar phase's, in meV per formula unit": {"r²SCAN+rVV10": -2.3, "r²SCAN": -1.7, "PBEsol": -2.3, "LDA": -3.2, "HSE06": -1.3, "methods_agree_on_the_sign": "too close to tell"}, "the tetragonal (P4₂/nmc) phase's energy over the polar phase's, in meV per formula unit": {"r²SCAN+rVV10": 13.4, "r²SCAN": 7.1, "PBEsol": 10.7, "LDA": 18.7, "HSE06": 5.6, "methods_agree_on_the_sign": "yes"}, "the polar phase's gap, in eV": {"r²SCAN+rVV10": -0.18, "r²SCAN": -0.18, "PBEsol": -0.17, "LDA": -0.19, "HSE06": -0.2, "methods_agree_on_the_sign": "yes"}, "the polar phase's last filled and first empty levels, in eV": {"HSE06": [0.04, -0.16]}}, "phases": {"polar orthorhombic (Pca2₁)": {"search": "PET-MAD relaxed 91 starts, of which 91 kept this phase, and r²SCAN+rVV10 refined 12.", "r²SCAN+rVV10": {"a_b_c_A": [5.303, 5.099, 5.113], "volume_per_cation_site_A3": 34.56, "by_element": {"La": {"coordination": 6.9, "bond_A": 2.398, "bader_charge_e": 2.15}, "Zr": {"coordination": 6.7, "bond_A": 2.15, "bader_charge_e": 2.68}, "O": {"coordination": 3.4, "bond_A": 2.15, "bader_charge_e": -1.34}, "Cl": {"coordination": 3.1, "bond_A": 2.502, "bader_charge_e": -0.69}}, "mean_anion_shifts_from_fluorite_A": {"tetragonal_along_a": 0.361, "polar_along_c": 0.293, "antipolar_along_c": 0.293}, "rms_shift_from_the_pure_phase_A": 0.12}, "r²SCAN": {"a_b_c_A": [5.321, 5.11, 5.129]}, "PBEsol": {"a_b_c_A": [5.288, 5.087, 5.1]}, "LDA": {"a_b_c_A": [5.243, 5.053, 5.059]}, "gap_eV": {"r²SCAN+rVV10": 4.22, "r²SCAN": 4.22, "PBEsol": 3.7, "LDA": 3.71, "HSE06": 5.32}, "lowest_sites_found": [{"what": "Cl", "bonded_sites": ["Zr", "Zr", "Zr"], "nearest_dopant_A": 3.5}]}, "monoclinic (P2₁/c)": {"search": "PET-MAD relaxed 91 starts, of which 90 kept this phase, and r²SCAN+rVV10 refined 17.", "r²SCAN+rVV10": {"a_b_c_A": [5.28, 5.156, 5.278], "angles_deg": [90.0, 90.0, 98.9], "volume_per_cation_site_A3": 35.49, "by_element": {"La": {"coordination": 6.0, "bond_A": 2.354, "bader_charge_e": 2.13}, "Zr": {"coordination": 6.7, "bond_A": 2.147, "bader_charge_e": 2.68}, "O": {"coordination": 3.4, "bond_A": 2.15, "bader_charge_e": -1.34}, "Cl": {"coordination": 3.3, "bond_A": 2.578, "bader_charge_e": -0.71}}}, "r²SCAN": {"a_b_c_A": [5.319, 5.18, 5.278], "angles_deg": [90.0, 90.0, 99.1]}, "PBEsol": {"a_b_c_A": [5.287, 5.154, 5.259], "angles_deg": [90.0, 90.0, 99.3]}, "LDA": {"a_b_c_A": [5.231, 5.111, 5.226], "angles_deg": [90.0, 90.0, 99.2]}, "gap_eV": {"r²SCAN+rVV10": 4.17, "r²SCAN": 4.13, "PBEsol": 3.6, "LDA": 3.63, "HSE06": 5.25}, "last_filled_and_first_empty_levels'_shifts_from_the_polar_phase_eV": {"HSE06": [-0.08, -0.15]}, "lowest_sites_found": [{"what": "Cl", "bonded_sites": ["La", "Zr", "Zr"], "nearest_dopant_A": 2.1}]}, "antipolar orthorhombic (Pbca)": {"search": "PET-MAD relaxed 91 starts, of which 91 kept this phase, and r²SCAN+rVV10 refined 17.", "r²SCAN+rVV10": {"a_b_c_A": [5.292, 5.063, 5.116], "volume_per_cation_site_A3": 34.27, "by_element": {"La": {"coordination": 7.0, "bond_A": 2.408, "bader_charge_e": 2.16}, "Zr": {"coordination": 6.7, "bond_A": 2.153, "bader_charge_e": 2.68}, "O": {"coordination": 3.4, "bond_A": 2.153, "bader_charge_e": -1.34}, "Cl": {"coordination": 3.2, "bond_A": 2.516, "bader_charge_e": -0.69}}}, "r²SCAN": {"a_b_c_A": [5.302, 5.077, 5.131]}, "PBEsol": {"a_b_c_A": [5.279, 5.052, 5.103]}, "LDA": {"a_b_c_A": [5.241, 5.015, 5.061]}, "gap_eV": {"r²SCAN+rVV10": 4.18, "r²SCAN": 4.19, "PBEsol": 3.65, "LDA": 3.65, "HSE06": 5.29}, "last_filled_and_first_empty_levels'_shifts_from_the_polar_phase_eV": {"HSE06": [-0.09, -0.11]}, "lowest_sites_found": [{"what": "Cl", "bonded_sites": ["Zr", "Zr", "Zr"], "nearest_dopant_A": 3.6}]}, "tetragonal (P4₂/nmc)": {"search": "PET-MAD relaxed 91 starts, of which 91 kept this phase, and r²SCAN+rVV10 refined 18.", "r²SCAN+rVV10": {"a_b_c_A": [5.273, 5.125, 5.132], "volume_per_cation_site_A3": 34.67, "by_element": {"La": {"coordination": 7.8, "bond_A": 2.413, "bader_charge_e": 2.15}, "Zr": {"coordination": 6.3, "bond_A": 2.144, "bader_charge_e": 2.69}, "O": {"coordination": 3.2, "bond_A": 2.149, "bader_charge_e": -1.34}, "Cl": {"coordination": 3.8, "bond_A": 2.574, "bader_charge_e": -0.71}}, "rms_shift_from_the_pure_phase_A": 0.2, "share_of_Hf_and_Zr_with_eight_bonds_of_those_that_vacancies_allow": 0.77}, "r²SCAN": {"a_b_c_A": [5.322, 5.149, 5.147]}, "PBEsol": {"a_b_c_A": [5.25, 5.113, 5.124]}, "LDA": {"a_b_c_A": [5.166, 5.074, 5.085]}, "gap_eV": {"r²SCAN+rVV10": 4.53, "r²SCAN": 4.55, "PBEsol": 3.96, "LDA": 3.97, "HSE06": 5.66}, "last_filled_and_first_empty_levels'_shifts_from_the_polar_phase_eV": {"HSE06": [-0.11, 0.23]}, "lowest_sites_found": [{"what": "Cl", "bonded_sites": ["Zr", "Zr", "Zr", "Zr"], "nearest_dopant_A": 6.6}]}, "non-polar orthorhombic (Pbcn)": {"search": "PET-MAD relaxed 91 starts, of which 91 kept this phase, and r²SCAN+rVV10 refined 14.", "not_found": "In r²SCAN+rVV10 it relaxed to a structure nearer to the polar phase. It ended 0.12 Å rms from the pure polar phase, with 0 atoms over 0.7 Å from its sites, and 2% of the way to the monoclinic phase. That end lies at +3.0 meV per formula unit from the polar phase."}}, "r²SCAN+rVV10_structure_of_the_polar_phase": {"cell_A": [[10.606, 0.0, 0.0], [0.0, 10.198, 0.0], [0.0, 0.0, 10.226]], "fractional_positions": {"La": "0.0086 0.9968 0.9992", "Zr": "0.0139 0.0197 0.4801; 0.9830 0.2464 0.2452; 0.9874 0.2400 0.7484; 0.0149 0.5030 0.0073; 0.0173 0.5076 0.4967; 0.9834 0.7426 0.2541; 0.9689 0.6998 0.7580; 0.2387 0.0124 0.2524; 0.2557 0.0218 0.7547; 0.2654 0.2437 0.0023; 0.2667 0.2458 0.5012; 0.2368 0.5130 0.2508; 0.2348 0.5072 0.7524; 0.2688 0.7417 0.0011; 0.2646 0.7458 0.5032; 0.5186 0.0076 0.0022; 0.5176 0.0102 0.4990; 0.4846 0.2448 0.2502; 0.4899 0.2445 0.7538; 0.5148 0.5087 0.0017; 0.5129 0.5130 0.4971; 0.4844 0.7446 0.2508; 0.4843 0.7417 0.7502; 0.7341 0.0125 0.2469; 0.7340 0.0053 0.7468; 0.7643 0.2427 0.9969; 0.7654 0.2438 0.5002; 0.7350 0.5108 0.2516; 0.7256 0.5011 0.7445; 0.7623 0.7373 0.9998; 0.7633 0.7442 0.5014", "O": "0.1388 0.1509 0.1301; 0.1182 0.1537 0.3718; 0.1382 0.1407 0.6196; 0.1325 0.1560 0.8662; 0.0682 0.4155 0.1863; 0.1851 0.4137 0.4330; 0.0647 0.4109 0.6810; 0.1862 0.4128 0.9369; 0.1352 0.6486 0.1274; 0.1164 0.6467 0.3778; 0.1294 0.6439 0.6275; 0.1134 0.6343 0.8776; 0.0718 0.9130 0.2124; 0.1862 0.9169 0.4429; 0.2052 0.9076 0.9277; 0.3863 0.1086 0.1279; 0.3671 0.1095 0.3792; 0.3918 0.1124 0.6279; 0.3755 0.1093 0.8807; 0.3188 0.3459 0.1821; 0.4331 0.3446 0.4289; 0.3154 0.3397 0.6835; 0.4328 0.3438 0.9295; 0.3862 0.6083 0.1272; 0.3653 0.6112 0.3763; 0.3808 0.6075 0.6260; 0.3656 0.6078 0.8753; 0.3200 0.8440 0.1801; 0.4330 0.8438 0.4295; 0.3177 0.8447 0.6803; 0.4436 0.8377 0.9316; 0.6322 0.1466 0.1244; 0.6164 0.1460 0.3749; 0.6376 0.1430 0.6250; 0.6152 0.1397 0.8745; 0.5683 0.4103 0.1793; 0.6830 0.4125 0.4308; 0.5628 0.4083 0.6738; 0.6761 0.4035 0.9234; 0.6339 0.6432 0.1279; 0.6147 0.6469 0.3761; 0.6284 0.6438 0.6246; 0.6155 0.6408 0.8751; 0.5703 0.9101 0.1808; 0.6841 0.9121 0.4300; 0.5655 0.9100 0.6790; 0.6898 0.9114 0.9311; 0.8730 0.1189 0.1298; 0.8663 0.1112 0.3710; 0.8873 0.1076 0.6162; 0.8573 0.1159 0.8629; 0.8191 0.3517 0.1740; 0.9326 0.3431 0.4271; 0.8156 0.3369 0.6802; 0.9397 0.3330 0.9353; 0.8833 0.6094 0.1266; 0.8659 0.6111 0.3756; 0.8731 0.5915 0.6204; 0.8600 0.5796 0.8759; 0.8231 0.8493 0.1727; 0.9311 0.8434 0.4345; 0.8107 0.8285 0.6839; 0.9278 0.8035 0.9265", "Cl": "0.0491 0.9172 0.7061"}}, "notes_on_the_results": {"doubts": ["Of the Hf and Zr that could have eight bonds in the tetragonal cell, fewer keep them in r²SCAN (42%) than in r²SCAN+rVV10 (77%). So that cell has distorted there, and part of the difference between the functionals is one of structure."]}, "run_times": ["one phase's search with PET-MAD, and its r²SCAN+rVV10 relaxations in our DFT code, 10 runs (96 atoms): 409 to 2,899 s each on 8 vCPUs (AMD EPYC, AMD EPYC 9755, Intel Xeon).", "tighter r²SCAN+rVV10 relaxations of the phases in our DFT code, 4 runs (96 atoms): 50 to 68 s each on 8 vCPUs (AMD EPYC 9755).", "r²SCAN+rVV10 single points in our DFT code, with a search for lower electronic states and Bader charges (96 atoms): 1,391 s on 8 vCPUs (AMD EPYC 9755).", "the phases, bands and saddle relaxed again in r²SCAN, in our DFT code, with steps from PET-MAD (96 atoms): 1,649 s on 8 vCPUs (AMD EPYC 9755).", "tighter r²SCAN relaxations of the phases in our DFT code (96 atoms): 278 s on 8 vCPUs (AMD EPYC 9755).", "r²SCAN single points in our DFT code, with a search for lower electronic states (96 atoms): 765 s on 8 vCPUs (AMD EPYC 9755).", "the phases, bands and saddle relaxed again in PBEsol, in our DFT code, with steps from PET-MAD (96 atoms): 1,401 s on 8 vCPUs (AMD EPYC 9755).", "tighter PBEsol relaxations of the phases in our DFT code (96 atoms): 166 s on 8 vCPUs (AMD EPYC 9755).", "PBEsol single points in our DFT code, with a search for lower electronic states (96 atoms): 138 s on 8 vCPUs (AMD EPYC 9755).", "the phases, bands and saddle relaxed again in LDA, in our DFT code, with steps from PET-MAD (96 atoms): 2,133 s on 8 vCPUs (AMD EPYC 9755).", "tighter LDA relaxations of the phases in our DFT code (96 atoms): 152 s on 8 vCPUs (AMD EPYC 9755).", "LDA single points in our DFT code, with a search for lower electronic states (96 atoms): 148 s on 8 vCPUs (AMD EPYC 9755).", "HSE06 single points in our DFT code, with a search for lower electronic states, 2 runs (96 atoms): 59 to 84 s each on one H100.", "r²SCAN+rVV10 single points in our DFT code, with a search for lower electronic states (96 atoms): 161 s on 8 vCPUs (AMD EPYC 9755)."]}